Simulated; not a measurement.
{"formula": "K2TiCl6", "space_group": "Fm-3m", "property": "refractive index and optical absorption", "method": {"name": "r²SCAN+rVV10 by independent particles, moved to HSE06's gap, without excitons, local fields, phonons or spin–orbit coupling", "program": "dft", "known_error": "In our tests on 54 crystals with direct gaps over 1.2 eV, it missed the refractive index measured below the gap by 3% on average, while Abbe numbers were about a quarter too high, and absorption near the edge was often only half the measured."}, "notes": ["The onsets share the error of HSE06's gap. We have no test on such crystals, and in our tests on other compounds of early transition metals HSE06 was usually wider than the measured gap, mostly an edge of absorption, by 0.4 to 1.0 eV.", "The remaining notes are on the crystal's structure and ground state.", "The gap of a halide in r²SCAN+rVV10 is typically 25 to 35% too narrow, by our tests."], "values": {"refractive_index_at_long_wavelengths": 1.9, "electronic_permittivity": 3.6, "refractive_index_at_589_nm": 1.99, "abbe_number": 13, "onset_of_direct_absorption_at_1_per_μm_eV": 3.51, "onset_above_band_gap_eV": 0.13, "onset_of_direct_absorption_at_10_per_μm_eV": 3.76, "direct_absorption_at_589_nm_per_μm": 0, "efficiency_of_an_ideal_solar_cell_0.5_μm_thick_by_direct_absorption_percent": 1.2}, "structure": {"cell": {"a": 9.684}, "sites": [["K", "8c", 0.25, 0.25, 0.25], ["Ti", "4a", 0, 0, 0], ["Cl", "24e", 0.2417, 0, 0]], "relaxed_in": "r²SCAN+rVV10", "starting_structure": "a measured one from the Crystallography Open Database"}, "ground_state": {"method": "r²SCAN+rVV10", "program": "dft", "energy_above_hull_meV_per_atom": 0, "magnetic_order": "none"}, "notes_on_the_results": {"notes": ["Every transition is moved up by 1.04 eV, which makes the least direct gap 3.40 eV, as in HSE06. That is also its band gap, to within 0.02 eV.", "The transition across r²SCAN+rVV10's least direct gap, at Γ, is forbidden or nearly so: its Kane energy 2|p|²/m is under 0.01 eV. The first transition at that point whose mean Kane energy is 1 eV or more lies 0.31 eV higher.", "Up to 10 eV, the mean ε₂, smoothed, has peaks of 6.3 at 4.0 eV, 4.5 at 6.0 eV and 2.9 at 7.6 eV."]}, "run_times": {"this_property": ["HSE06 single point (9 atoms, 4×4×4 k-mesh): 8 s on 16 vCPUs (AMD EPYC).", "r²SCAN+rVV10 single point with independent-particle optics, 2 runs (9 atoms, 4×4×4 k-mesh): 12 s (1 k-point for the optics, 22 empty bands) and 36 s (47 empty bands) on 4 vCPUs (AMD EPYC).", "Together these used 5.3 vCPU-minutes."]}}